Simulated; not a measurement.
{"formula": "LaPdAu", "space_group": "P-62m", "property": "relaxed structure and formation energy", "method": {"name": "r²SCAN", "program": "dft", "known_error": "On alloys and other crystals with few anions or none in our tests, it missed measured formation enthalpies by 0.05 eV per atom and volumes by 1.5% on average. Its competing phases and elements may have used any of our builds. Put on one zero, their energies agreed within 0.13 meV per atom in nine of ten, but about one magnetic run in fifty ended in another state."}, "notes": ["A learned potential took the relaxation's first steps, and DFT finished it. No distortion of lower symmetry was looked for, except any that an order of spins or orbitals brings, so the crystal may be unstable against one.", "The values with spin–orbit coupling rest on a further run, with no atom moved. All the others leave it out.", "The hull is built from a list of measured and predicted phases of these elements, in the same method. Most of those were relaxed by a learned potential and then loosely by DFT, which in a few left the potential's cell as it was.", "In our tests the cohesive energies of 22 transition metals missed by 0.4 eV per atom on average, and a compound carries its elements' errors in proportion.", "The states at the Fermi level are averaged over about 0.1 eV.", "A label such as Pd1 counts that element's sites, in the structure's order.", "The formation energy is relative to double hcp La, fcc Pd (ferromagnetic in r²SCAN, unlike the real metal; the moments lower that metal by about 10 meV per Pd atom) and fcc Au."], "caution": "Some of these results are doubtful; see the notes after them.", "values": {"formation_energy_eV_per_atom": -0.896, "energy_above_hull_meV_per_atom": 0, "cohesive_energy_eV_per_atom": 4.71, "band_gap_eV": 0.0, "states_at_fermi_level_per_eV_per_atom": 0.46, "unenhanced_sommerfeld_coefficient_mJ_per_K2_per_mol_of_atoms": 1.09, "density_g_per_cm3": 10.87, "volume_Å3_per_atom": 22.53, "magnetic_order": "none", "formation_energy_with_spin_orbit_eV_per_atom": -0.899, "band_gap_with_spin_orbit_eV": 0.0, "states_at_fermi_level_with_spin_orbit_per_eV_per_atom": 0.45, "dimensions_of_bonding": 3, "is_polar": false, "nearest_neighbours_Å": {"Pd–Au": 2.86, "La–Pd": 2.96}, "neighbours": {"La": "5 Pd (1 at 2.96 and 4 at 3.11 Å), 6 Au (4 at 3.28 and 2 at 3.31 Å) and 2 La at 3.86 Å", "Pd1": "6 Au at 2.87 Å and 3 La at 2.96 Å", "Pd2": "3 Au at 2.86 Å and 6 La at 3.11 Å", "Au": "4 Pd (2 at 2.86 and 2 at 2.87 Å) and 6 La (4 at 3.28 and 2 at 3.31 Å)"}, "shortest_distances_of_other_pairs_Å": {"Au–Au": 3.69, "Pd–Pd": 3.86}, "lowest_mixture_of_other_formulas": [{"formula": "La3Pd2Au3", "space_group": "Cmcm", "share_of_atoms": 0.533, "formation_energy_eV_per_atom": -0.9, "structure_is_from": "OQMD"}, {"formula": "LaPd3", "space_group": "Pm-3m", "share_of_atoms": 0.267, "formation_energy_eV_per_atom": -0.82, "structure_is_from": "the Materials Project"}, {"formula": "LaAu2", "space_group": "Imma", "share_of_atoms": 0.2, "formation_energy_eV_per_atom": -0.883, "structure_is_from": "the Materials Project"}], "energy_above_that_mixture_meV_per_atom": -21}, "structure": {"cell": {"a": 7.786, "c": 3.862}, "sites": [["La", "3f", 0.3808, 0, 0], ["Pd", "1a", 0, 0, 0], ["Pd", "2d", "1/3", "2/3", 0.5], ["Au", "3g", 0.7265, 0, 0.5]], "relaxed_in": "r²SCAN", "before_relaxation": {"source": "a guess, made by putting other elements into another crystal's structure, and relaxing or resizing it with learned potentials", "space_group": "P-62m", "cell": {"a": 7.797, "c": 3.857}, "sites": [["La", "3f", 0.3826, 0, 0], ["Pd", "1a", 0, 0, 0], ["Pd", "2d", "1/3", "2/3", 0.5], ["Au", "3g", 0.7255, 0, 0.5]]}}, "notes_on_the_results": {"notes": ["Learned potentials relaxed some other structures of this formula and put them higher, and DFT didn't calculate them, so one may still be lower. The nearest is in space group Cmcm, and is estimated to lie about 45 meV per atom higher.", "The relaxed crystal is itself among the listed phases, one built by analogy with a form of LaPdAg.", "No lower state came from starting with parallel or opposed spins."]}, "run_times": {"relaxation_and_ground_state": ["The learned potential PET-MAD, first guess at the structure, which DFT may not use (9 atoms): 17 s on 4 vCPUs (AMD EPYC).", "r²SCAN single point, 10 runs (9 atoms): from 16 s (225 k-points, light settings) to 49 s (225 k-points, spin-polarised, light settings) on 4 vCPUs (AMD EPYC), summing to 4.4 min.", "r²SCAN single point, 4 runs (18 atoms, spin-polarised, light settings): from 23 s (5×5×5 k-mesh) to 52 s (162 k-points) on 16 vCPUs (AMD EPYC), summing to 2.5 min.", "r²SCAN relaxation (9 atoms, 250 k-points, 4 steps): 30 s on 4 vCPUs (AMD EPYC).", "r²SCAN single point with band energies (9 atoms, 250 k-points, bands at 128 k-points): 16 s on 16 vCPUs (AMD EPYC).", "r²SCAN single point with density of states (9 atoms, 128 k-points, 1,024-point k-mesh for the density of states): 29 s on 4 vCPUs (AMD EPYC).", "r²SCAN+SOC single point with density of states (9 atoms, 128 k-points, 1,024-point k-mesh for the density of states): 55 s on 16 vCPUs (AMD EPYC).", "Together these used 82 vCPU-minutes."]}}